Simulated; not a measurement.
{"formula": "Cu2O", "space_group": "Imma", "property": "Seebeck coefficient against doping and temperature", "of": {"carriers": "holes"}, "method": {"name": "Boltzmann equation at a constant relaxation time, on r²SCAN's bands with spin–orbit coupling", "program": "The DFT code and BoltzTraP2 26.3.1", "known_error": "In our tests on six undoped semimetals at 300 K, it had the wrong sign in four, and missed the measured coefficients by 9 to 177 μV/K. In later tests with the DFT code on ScAs and WSi₂, whose bands overlap by over 1 eV, it had the right signs, and missed their small coefficients by up to 7 μV/K. In our tests on 18 doped crystals with gaps under 1 eV in r²SCAN, it missed 76 measured coefficients by 24 μV/K in the median, and nine in ten by under 100."}, "notes": ["BoltzTraP2 interpolated the bands from 245 k-points that symmetry leaves distinct, and misses further points near the edges by about 1 meV.", "Each mass is that of one parabolic band with as many holes and the same conductivity or Seebeck coefficient. Those are of the holes alone, and count the undoped crystal's own among them.", "The values without an axis are for grains of all orientations side by side.", "While one sign of carrier conducts, the coefficient depends on how the relaxation time changes with energy, and not on its length. The second set of values has scattering in proportion to the density of states, which in doped crystals missed measurements by more, nearly always falling short, and sometimes had the wrong sign. Among undoped semimetals it had the measured sign in CoSi, NbP, NbAs, TaAs and ScAs, but on r²SCAN's bands not in Fe₂VAl.", "Doping only moves the Fermi level in the static crystal's bands, which is crude at 10²¹ per cm³. Phonon drag and polarons are left out, and whether the crystal can be so doped or so heated isn't calculated.", "The remaining notes are on the crystal's structure and ground state.", "r²SCAN binds monovalent Cu in oxides too weakly against divalent Cu and the metal, by about 0.1 eV for each Cu atom in our test against measurement. So it makes Cu₂O unstable against CuO and Cu, though the real one is stable.", "r²SCAN puts Cu's and Ag's filled d levels too high, so such a compound's gap is typically 0.8 to 1.5 eV too narrow, and can close."], "caution": "Some of these results are doubtful; see the notes after them.", "values": {"net_doping_per_cm3": [1e+18, 1e+19, 1e+20, 1e+21], "seebeck_coefficient_microvolt_per_K": {"300 K": [-58, -40, 139, 125], "600 K": [-63, -57, 41, 195], "900 K": [-64, -62, -16, 200]}, "seebeck_coefficient_with_scattering_by_density_of_states_microvolt_per_K": {"300 K": [-35, -48, -121, -193], "600 K": [-31, -35, -65, -180], "900 K": [-30, -32, -48, -127]}, "seebeck_coefficient_by_axis_microvolt_per_K": {"a": {"300 K": [-61, -48, 120, 125], "600 K": [-65, -61, 21, 185], "900 K": [-67, -65, -30, 178]}, "b": {"300 K": [-70, -67, 48, 111], "600 K": [-78, -78, -37, 186], "900 K": [-78, -78, -60, 173]}, "c": {"300 K": [45, 155, 275, 130], "600 K": [28, 68, 269, 211], "900 K": [13, 30, 176, 247]}}, "conductivity_over_relaxation_time_1e18_per_ohm_m_s": {"300 K": [2.0, 1.7, 1.8, 11], "600 K": [4.9, 4.5, 3.6, 11], "900 K": [8.5, 8.2, 6.5, 11]}, "conductivity_over_relaxation_time_by_axis_1e18_per_ohm_m_s": {"a": {"300 K": [3.3, 2.7, 2.6, 15], "600 K": [7.6, 7.1, 5.3, 14], "900 K": [13, 12, 9.8, 14]}, "b": {"300 K": [2.5, 2.0, 1.5, 5.5], "600 K": [6.0, 5.5, 3.6, 6.1], "900 K": [10, 9.9, 7.4, 7.7]}, "c": {"300 K": [0.37, 0.4, 1.4, 13], "600 K": [1.1, 1.1, 1.7, 12], "900 K": [2.3, 2.2, 2.4, 11]}}, "undoped_seebeck_coefficient_microvolt_per_K": {"300 K": -60, "600 K": -63, "900 K": -65}, "undoped_seebeck_coefficient_with_scattering_by_density_of_states_microvolt_per_K": {"300 K": -33, "600 K": -31, "900 K": -30}, "undoped_seebeck_coefficient_by_axis_microvolt_per_K": {"a": {"300 K": -62, "600 K": -65, "900 K": -67}, "b": {"300 K": -70, "600 K": -77, "900 K": -78}, "c": {"300 K": 29, "600 K": 24, "900 K": 11}}, "undoped_conductivity_over_relaxation_time_1e18_per_ohm_m_s": {"300 K": 2.1, "600 K": 5.0, "900 K": 8.6}, "undoped_conductivity_over_relaxation_time_by_axis_1e18_per_ohm_m_s": {"a": {"300 K": 3.4, "600 K": 7.7, "900 K": 13}, "b": {"300 K": 2.6, "600 K": 6.0, "900 K": 10}, "c": {"300 K": 0.37, "600 K": 1.1, "900 K": 2.3}}, "undoped_carriers_of_each_sign_per_cm3": {"300 K": 5.7e+18, "600 K": 1.9e+19, "900 K": 4.1e+19}, "fermi_level_below_the_valence_band_top_eV": {"300 K": [-0.09, -0.07, -0.01, 0.07], "600 K": [-0.19, -0.17, -0.09, 0.04], "900 K": [-0.28, -0.27, -0.19, -0.02]}, "conductivity_mass_in_electron_masses": {"300 K": [2.4, 2.4, 2.4, 2.5], "600 K": [2.6, 2.6, 2.6, 2.7], "900 K": [2.9, 2.9, 2.9, 3.0]}, "seebeck_mass_in_electron_masses": {"300 K": [4.5, 4.5, 4.5, 4.8], "600 K": [5.2, 5.2, 5.2, 5.5], "900 K": [5.5, 5.5, 5.5, 5.6]}, "highest_power_factor_over_relaxation_time_1e10_W_per_m_K2_s": {"300 K": 17, "600 K": 41, "900 K": 44}, "doping_at_that_power_factor_per_cm3": {"300 K": 1e+21, "600 K": 1e+21, "900 K": 1e+21}, "seebeck_coefficient_at_that_power_factor_microvolt_per_K": {"300 K": 125, "600 K": 195, "900 K": 200}, "overlap_of_these_bands_eV": 0.03}, "structure": {"cell": {"a": 6.645, "b": 7.445, "c": 3.163}, "sites": [["Cu", "4a", 0, 0, 0], ["Cu", "4c", 0.25, 0.25, 0.25], ["O", "4e", 0, 0.25, 0.993]], "relaxed_in": "r²SCAN", "starting_structure": "a calculated one from the Open Quantum Materials Database"}, "ground_state": {"method": "r²SCAN", "program": "dft", "energy_above_hull_meV_per_atom": 148, "magnetic_order": "none"}, "notes_on_the_results": {"notes": ["The undoped crystal's own electrons and holes change the coefficient by 10 μV/K or more up to 10²⁰ per cm³ at 300 K, up to 10²¹ at 600 K and up to 10²¹ at 900 K, and the second set's often at heavier doping and lower temperature too. Those values, of which some even have their sign reversed, hang on the overlap, and on giving electrons and holes the same relaxation time. r²SCAN can close a real gap. HSE06 gives these bands a gap of 0.80 eV.", "The bands have an overlap of 0.03 eV, against a gap or overlap of under 0.05 eV without spin–orbit coupling. A narrow gap or an overlap can change much with the method, and these results with it.", "Within 0.3 eV of their top, the valence bands have maxima at a point near k = (0, 0, 0.42) (2 valleys), at a point near k = (0, 0, 0.39) (2 valleys, 0.13 eV lower) and at a point near k = (0, 0.17, 0) (2 valleys, 0.29 eV lower). Here k is in the reciprocal axes of the conventional cell. Valleys with a barrier of under 15 meV between them count as one.", "If the real crystal has a gap, even HSE06 may leave it too narrow or closed, since the structure was relaxed without one, which can move the bonds that set it.", "The undoped values hang on the overlap, and the coefficient above all on the assumption that electrons and holes have the same relaxation time.", "The highest power factor is sought among the dopings of 10¹⁷ to 10²¹ per cm³ that give the coefficient the carriers' own sign, and leave the Fermi level within 0.5 eV of the overlap. At 300, 600 and 900 K it is still rising at one of those limits.", "The remaining notes are on the crystal's structure and ground state.", "The crystal's relaxation began in space group Pnma with 12 atoms in the primitive cell, and ended within 0.03 Å of the higher symmetry of space group Imma.", "Another structure of this formula, a measured one (COD 9007497) in space group Pn-3m, lies 122 meV per atom below the crystal."]}, "run_times": {"this_property": ["r²SCAN+SOC single point with band energies, 4 runs (6 atoms, 800 k-points): from 14 s (bands at 14 k-points) to 23 s (bands at 148 k-points) on 16 vCPUs (AMD EPYC), summing to 72 s.", "BoltzTraP2, band interpolation and Boltzmann transport (6 atoms, 8 bands, 245 irreducible k-points): 30 s on 4 vCPUs (Intel Xeon).", "BoltzTraP2, band interpolation and search for valleys (6 atoms, 8 bands, 245 irreducible k-points): 23 s on 4 vCPUs (Intel Xeon).", "Together these used 23 vCPU-minutes."]}}